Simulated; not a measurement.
{"title": "Selective deposition: binding and first reactions of FC₆H₄NH₂ [4-fluoroaniline] on amorphous SiO₂ with 4.1 OH per nm²", "notation": "A star marks what is bound to the surface.", "series": [{"series": "Selective deposition: FC₆H₄NH₂ [4-fluoroaniline] on each surface", "what_changes": "the surface"}, {"series": "Selective deposition: each inhibitor on amorphous SiO₂ with 4.1 OH per nm²", "what_changes": "the inhibitor"}], "method": {"slab": "The slab was cut from a glass that the learned potential PET-MAD-S 1.6 quenched from the melt, and that r²SCAN+rVV10 relaxed to zero stress. Its lower part is held, and the cut bonds there are capped with H or OH. That potential chose which silanols to condense, and annealed the top, and r²SCAN+rVV10 then chose among several forms. For this record DFT relaxed all but the 34 held atoms of the slab's 101 (Si₂₉H₁₂O₆₀), in a periodic cell of 12.05 by 12.04 Å at 91° (1.45 nm²) that is 32.5 Å high.", "dft": "Plane-wave PAW DFT, with a cutoff of 570 eV (around which the plane waves fade out), the Γ point alone, Gaussian smearing of 0.01 eV and a dipole correction. Each gas is one molecule in a box, at the same cutoff. Structures were converged on r²SCAN+rVV10's own forces, to 0.03 eV/Å unless a doubt says otherwise, by our optimiser, in which a learned potential only chooses the next point. Each energy is then a single point with a search for lower electronic states, magnetic ones included. The values in HSE06-D3(BJ), optB88-vdW, rev-vdW-DF2 and ωB97M-V are such single points on r²SCAN+rVV10's structures, and not those methods' own minima or saddles.", "search_for_poses": "Poses of the whole molecule were proposed by the learned potential PET-MAD-S 1.6.0 and another learned potential, from 240 starts and by brief heating. DFT relaxed 6 of the lowest. The bound state is the lowest that stayed whole, of those and of the reactions' own starts, and a lower one may exist.", "search_for_reactions": "The sorts of reaction were chosen by rule, from the molecule's groups and the face's sites. Each was searched with the potential PET-MAD (PET-MAD-S 1.6, learned from r²SCAN without spin), with D3(BJ) added, from many docked starts at a few sites of each kind and from the lowest poses, by climbing from half-made bonds and by driving them. A second search with a learned potential proposed further paths. DFT followed the likeliest paths of the likeliest sorts, going by their tops and by how firmly their products are held. A product is its own path's, and a lower one may lie at another site. A saddle has a negative curvature in DFT, and was followed down on both sides. No barrier was searched for between the gas, the bound state and a path's own start, unless its outcome or doubts say so. A lower path, or another reaction altogether, may exist.", "warnings": "The optimiser's points go through the program's interface for dynamics, which can warn of a trajectory's energy whenever the search jumps to an unrelated structure. A real change of electronic state at a given structure shows against its single point, and is then listed as a doubt.", "states": "All of these are r²SCAN+rVV10's, unless a key names another method. An atom's number is its place in the cell, and a bonded neighbour is any atom within about 1.3 times the sum of the covalent radii, which at a saddle can be a mere contact. Energies count from the surface before the step, with any arriving gas far away. An imaginary wavenumber is from DFT's curvature along a direction that the optimiser's model gave, so its size is a lower limit. A slab's gap and edges are those of the whole thin slab at its k-points, surface states and underside included, so they aren't the material's own. Where a molecule has no bound empty level, its LUMO is a state of its box. The dipole is the whole cell's, and is positive where its positive end is on top. Lists of vibrations hold the other atoms still, and so can give a smaller imaginary one. Positions are those of the molecule and the atoms that hold it, with the vacuum along +z."}, "known_errors": ["This method's transition states missed our check against measurements: r²SCAN+rVV10 put 18 of 19, mostly of small molecules on silicon and metals, lower against the gas than experiments do, and was off by 0.38 eV on average (76% of their mean size, or 3.7 decades in a rate at 250 °C), and rev-vdW-DF2 by 0.30 eV (59%). A second check judged r²SCAN+rVV10's mean errors by pass marks that we fixed beforehand. Its measurements are mostly of small molecules, and its desorptions mostly of weakly bound ones, near 200 K. The 55 free-energy barriers to desorption from metals were 22% off, mostly too high, which passes, but is no better than guessing one value for all (rev-vdW-DF2 was 30% off, mostly too low, and misses). Without Au and Ag r²SCAN+rVV10's error is 32%, which would miss. The 31 on bare oxides and graphite were 18% off, which passes (rev-vdW-DF2 was 29% off, and misses). The 20 prefactors of desorption were 1.5 decades off, mostly too high, which only just passes, but is no better than guessing one value for all. The 16 free-energy barriers to a first reaction on metals were 26% off, mostly too low, which misses (rev-vdW-DF2 was 26% off, mostly too low, and misses). The 14 free-energy barriers to a layer's decomposition on metals were 51% off, mostly too high, which misses, and is no better than guessing one value for all (rev-vdW-DF2 was 50% off, and misses). The worst was four times too high, in a perfect layer that left its fragments no free site, and 3 more layers gave no value. The 10 chances that a precursor reacts at a collision were 4.2 decades off, too high in 8, which misses, and is no better than guessing one value for all (rev-vdW-DF2 was 4.0 decades off, too high in 8, and misses). About half of those references are our estimates from the dose that saturates a face, whereas the calculation is for its best site. The 12 chances that H₂ or CH₄ reacts at a collision with a metal were 1.6 decades off, too high in 12, which passes (rev-vdW-DF2 was 1.0 decades off, too high in 10, and passes). The 43 full layers' densities were 27% off, which misses. On metals the outcome was right for 42 of 43 molecules that react on heating, and 18 of 27 that leave whole, which misses. Another 5 of its slowest cases hadn't ended. No rate was checked for a precursor of Mo, Ru or Hf, on a native oxide, or for any precursor on a layer.", "In r²SCAN+rVV10, 39 bound states moved by 0.02 eV on average (1% of the binding), and by 0.2 eV at most. The tops of 34 fastest reactions moved by 0.11 eV (11% of the barrier): four were lower by 0.1 to 0.5 eV, and three were higher, the worst by 0.8 and 1.2 eV. Once a slower reaction's top fell by 0.5 eV, which made it the fastest. Both searches share their potentials and their rules for sites, so they can miss the same path.", "Outside the rates, energies are electronic ones, extrapolated to no smearing, with no zero-point, thermal or entropy terms and no spin–orbit coupling. They hold for this slab and coverage, and the slab's size wasn't varied for this case.", "The face is one ideal slab, without steps, defects or impurities other than any that its description names, and it carries one such molecule in each cell.", "These are calculated steps on ideal slabs, and no forecast of whether or where a film grows, even where the methods agree. A rule that we built on such steps called 22 of 50 published cases of selective deposition rightly (44%), where always saying “no selectivity” gets 25.", "The SiO₂ slab isn't in its lowest form. The values here count from the slab as it was prepared, unless they say otherwise."], "doubts": ["This is one patch of 1.5 nm² of one glass, whose sites differ from each other and from other patches'. It has strained small rings, and hollows about 5 Å deep."], "binding": {"value": {"quantity": "adsorption energy, which is negative where it binds. With its sign turned it's the barrier to desorption, if none lies in the way of adsorption", "eV": {"r²SCAN+rVV10": -1.14, "HSE06-D3(BJ)": -1.21, "optB88-vdW": -1.34, "rev-vdW-DF2": -1.07, "ωB97M-V": -1.15}, "agreement": "The slab's 5 methods with dispersion agree on the sign, and span 0.27 eV, or 24% of r²SCAN+rVV10's value."}, "relaxed_poses_above_the_lowest_in_r²SCAN+rVV10_eV": "0.00, 0.10, 0.10, 0.11, 0.11, 0.19. These are the relaxations' own energies, before any search for a lower magnetic state.", "held_by": "1 hydrogen bond between its N and the face's H and 1 hydrogen bond between its H and the face's O", "shortest_distances_Å": {"its N to the face's H": 1.61, "its H to the face's O": 2.14}, "states": {"the surface alone": {"bonded_neighbours_Å": {"O92": "H93 0.96, Si71 1.62", "H101": "O100 0.96"}, "bader_charges_e": {"O92": -1.44, "H101": 0.62}, "gap_eV": {"r²SCAN+rVV10": 6.22, "HSE06-D3(BJ)": 7.34}, "band_edges_from_the_vacuum_eV": {"r²SCAN+rVV10": {"highest_filled": -8.15, "lowest_empty": -1.93}, "HSE06-D3(BJ)": {"highest_filled": -9.09, "lowest_empty": -1.75}}, "dipole_e_Å": -0.49}, "the free molecule": {"bonded_neighbours_Å": {"N102": "H111 1.01, H110 1.01, C103 1.39", "F107": "C106 1.35", "H110": "N102 1.01"}, "bader_charges_e": {"N102": -1.14, "F107": -0.69, "H110": 0.39}, "homo_lumo_gap_eV": {"r²SCAN+rVV10": 3.95, "HSE06-D3(BJ)": 4.75}}, "the bound molecule": {"bonded_neighbours_Å": {"O92": "H93 0.96, Si71 1.63", "H101": "O100 1.02", "N102": "H111 1.01, H110 1.02, C103 1.43", "F107": "C106 1.35", "H110": "N102 1.02"}, "bader_charges_e": {"O92": -1.43, "H101": 0.64, "N102": -1.14, "F107": -0.69, "H110": 0.43, "sum over the atoms from the gas": 0.09}, "gap_eV": {"r²SCAN+rVV10": 4.22, "HSE06-D3(BJ)": 4.91}, "dipole_e_Å": -0.22}}, "vibrations": {"method": "r²SCAN+rVV10, harmonic, with imaginary wavenumbers written as negative", "moving_atoms": "C6H8FNO", "zero_point_energy_less_the_reactants_eV": 0.06, "wavenumbers_per_cm": [3865, 3549, 3452, 3196, 3191, 3161, 3155, 2530, 1663, 1645, 1633, 1534, 1461, 1381, 1320, 1269, 1239, 1214, 1174, 1168, 1107, 1040, 1031, 963, 953, 929, 882, 860, 836, 817, 757, 721, 719, 652, 516, 471, 454, 432, 410, 379, 347, 275, 234, 215, 176, 128, 85, 71, 65, 52, 41]}, "positions_Å": "Si71 -1.73 0.70 14.46; O92 -0.75 0.91 15.74; H93 -0.75 0.22 16.40; O100 -0.99 5.34 15.87; H101 -0.29 4.64 16.11; N102 0.75 3.52 16.62; C103 2.03 3.85 16.09; C104 2.57 5.11 16.35; C105 3.77 5.49 15.77; C106 4.40 4.61 14.91; F107 5.54 5.00 14.31; C108 3.90 3.35 14.64; C109 2.71 2.97 15.25; H110 0.44 2.59 16.35; H111 0.72 3.59 17.63; H112 2.04 5.79 17.00; H113 4.21 6.46 15.95; H114 4.43 2.69 13.97; H115 2.29 1.98 15.05"}, "reactions": [{"sort": "condensation of its N–H with the face's O–H group", "equation": "OH* + FC₆H₄NH₂ → C₆H₅FN* + H₂O", "reacting_bonds": {"where_the_path's_search_began": "in place of an OH bonded to one Si, with the molecule's hydrogen going straight to the OH", "bonds_to_form": ["H110–O92", "Si71–N102"], "bonds_to_break": ["N102–H110", "Si71–O92"]}, "outcome": "One saddle was found on the path. At the path's start the molecule had already made a five-fold adduct with the face. Driven back in DFT, that crossed a saddle at about -0.17 eV in r²SCAN+rVV10, which isn't clearly above the rest of the path.", "values": [{"quantity": "barrier, from the bound molecule to the highest saddle", "eV": {"r²SCAN+rVV10": 1.65, "HSE06-D3(BJ)": 1.66, "optB88-vdW": 1.69, "rev-vdW-DF2": 1.58, "ωB97M-V": 1.7}, "agreement": "The slab's 5 methods with dispersion span 0.12 eV, or 7% of r²SCAN+rVV10's value."}, {"quantity": "energy of the highest saddle, from the reactants apart", "eV": {"r²SCAN+rVV10": 0.51, "HSE06-D3(BJ)": 0.45, "optB88-vdW": 0.35, "rev-vdW-DF2": 0.51, "ωB97M-V": 0.55}, "agreement": "The slab's 5 methods with dispersion agree on the sign, and span 0.20 eV, or 39% of r²SCAN+rVV10's value."}, {"quantity": "reaction energy with all the products on the surface, from the reactants apart", "eV": {"r²SCAN+rVV10": -0.39, "HSE06-D3(BJ)": -0.53, "optB88-vdW": -0.57, "rev-vdW-DF2": -0.36, "ωB97M-V": -0.5}, "agreement": "The slab's 5 methods with dispersion agree on the sign, and span 0.21 eV, or 54% of r²SCAN+rVV10's value."}, {"quantity": "reaction energy with the by-product in the gas, from the reactants apart", "eV": {"r²SCAN+rVV10": 0.11, "HSE06-D3(BJ)": -0.03, "optB88-vdW": -0.06, "rev-vdW-DF2": 0.12, "ωB97M-V": -0.01}, "agreement": "The slab's 5 methods with dispersion disagree on the sign, and span 0.18 eV, or 164% of r²SCAN+rVV10's value."}, {"quantity": "desorption energy of the by-product, which includes the surface's relaxation afterwards, with no barrier searched for", "eV": {"r²SCAN+rVV10": 0.51, "HSE06-D3(BJ)": 0.49, "optB88-vdW": 0.51, "rev-vdW-DF2": 0.47, "ωB97M-V": 0.49}, "agreement": "The slab's 5 methods with dispersion agree on the sign, and span 0.04 eV, or 8% of r²SCAN+rVV10's value."}], "states": [{"state": "the path's start", "is": "a minimum", "energy_eV": -0.27, "lengths_Å": {"H110–O92": 2.34, "Si71–N102": 1.93, "N102–H110": 1.02, "Si71–O92": 1.74}, "bonded_neighbours_Å": {"Si71": "O78 1.67, O66 1.69, O65 1.69, O92 1.74, N102 1.93", "O92": "H93 0.96, Si71 1.74", "N102": "H110 1.02, H111 1.02, C103 1.46, Si71 1.93", "H110": "N102 1.02"}, "bader_charges_e": {"Si71": 3.33, "O92": -1.38, "N102": -1.28, "H110": 0.43, "sum over the atoms from the gas": 0.07}, "gap_eV": {"r²SCAN+rVV10": 4.82, "HSE06-D3(BJ)": 5.68}, "dipole_e_Å": 0.16}, {"state": "the saddle", "is": "a saddle", "energy_eV": 0.51, "lengths_Å": {"H110–O92": 1.25, "Si71–N102": 1.82, "N102–H110": 1.27, "Si71–O92": 2.12}, "angles_deg": {"N102–H110–O92": 138, "Si71–O92–H110": 69, "H110–N102–Si71": 80, "O92–Si71–N102": 73}, "imaginary_wavenumber_per_cm": 1104, "bonded_neighbours_Å": {"Si71": "O78 1.64, O66 1.65, O65 1.65, O92 2.12, N102 1.82", "O92": "H93 0.97, H110 1.25, Si71 2.12", "N102": "H111 1.02, H110 1.27, C103 1.44, Si71 1.82", "H110": "O92 1.25, N102 1.27"}, "bader_charges_e": {"Si71": 3.32, "O92": -1.27, "N102": -1.47, "H110": 0.57}, "gap_eV": {"r²SCAN+rVV10": 4.7, "HSE06-D3(BJ)": 5.55}, "dipole_e_Å": -0.12}, {"state": "the path's end", "is": "a minimum", "energy_eV": -0.39, "lengths_Å": {"H110–O92": 0.97, "Si71–N102": 1.71, "N102–H110": 2.14, "Si71–O92": 3.27}, "bonded_neighbours_Å": {"Si71": "O65 1.61, O78 1.62, O66 1.64, N102 1.71", "O92": "H93 0.96, H110 0.97", "N102": "H111 1.01, C103 1.44, Si71 1.71", "H110": "O92 0.97"}, "bader_charges_e": {"Si71": 3.33, "O92": -1.18, "N102": -1.57, "H110": 0.6}, "gap_eV": {"r²SCAN+rVV10": 4.82, "HSE06-D3(BJ)": 5.57}, "dipole_e_Å": -0.29}, {"state": "the surface after the step", "is": "a minimum", "lengths_Å": {"Si71–N102": 1.7}, "bonded_neighbours_Å": {"Si71": "O65 1.61, O78 1.62, O66 1.65, N102 1.70", "N102": "H111 1.01, C103 1.41, Si71 1.70"}, "bader_charges_e": {"Si71": 3.33, "N102": -1.58}, "gap_eV": {"r²SCAN+rVV10": 3.99, "HSE06-D3(BJ)": 4.71}, "band_edges_from_the_vacuum_eV": {"r²SCAN+rVV10": {"highest_filled": -5.77, "lowest_empty": -1.78}, "HSE06-D3(BJ)": {"highest_filled": -6.26, "lowest_empty": -1.56}}, "dipole_e_Å": -0.41}, {"state": "the leaving gas", "is": "a molecule of H₂O", "lengths_Å": {"H110–O92": 0.96}, "bonded_neighbours_Å": {"O92": "H93 0.96, H110 0.96", "H110": "O92 0.96"}, "bader_charges_e": {"O92": -1.14, "H110": 0.57}, "homo_lumo_gap_eV": {"r²SCAN+rVV10": 7.22, "HSE06-D3(BJ)": 7.97}}], "vibrations_at_its_top": {"method": "r²SCAN+rVV10, harmonic, with imaginary wavenumbers written as negative", "moving_atoms": "C6H9FNOSi", "zero_point_energy_less_the_reactants_eV": -0.05, "wavenumbers_per_cm": [3777, 3694, 3475, 3204, 3203, 3189, 3163, 3160, 1778, 1642, 1637, 1598, 1534, 1457, 1383, 1331, 1262, 1252, 1224, 1176, 1122, 1098, 1032, 977, 956, 900, 880, 862, 861, 825, 816, 798, 743, 736, 701, 670, 649, 625, 590, 554, 536, 457, 437, 429, 404, 363, 316, 296, 283, 235, 144, 111, 86, 77, 47, 33, -1103]}, "positions_Å": {"the saddle": "O65 10.67 1.67 13.45; O66 10.65 -0.85 13.89; Si71 10.14 0.57 14.56; O78 8.67 1.22 14.83; O92 9.60 -0.71 16.15; H93 10.05 -1.55 16.04; N102 11.07 1.12 16.04; C103 12.49 1.26 16.13; C104 13.27 0.17 16.51; C105 14.64 0.34 16.73; C106 15.18 1.60 16.58; F107 16.48 1.78 16.89; C108 14.44 2.68 16.15; C109 13.08 2.51 15.92; H110 10.44 0.14 16.53; H111 10.63 1.99 16.34; H112 12.82 -0.80 16.66; H113 15.26 -0.49 17.04; H114 14.91 3.65 16.02; H115 12.47 3.35 15.62", "the surface after the step": "O65 10.73 1.84 13.41; O66 10.52 -0.80 13.84; Si71 10.34 0.71 14.48; O78 8.79 0.98 14.88; N102 11.32 0.84 15.87; C103 12.66 1.26 15.94; C104 13.61 0.48 16.62; C105 14.92 0.93 16.78; C106 15.26 2.15 16.24; F107 16.53 2.62 16.42; C108 14.37 2.93 15.53; C109 13.06 2.49 15.40; H111 11.10 0.17 16.60; H112 13.32 -0.48 17.03; H113 15.65 0.34 17.31; H114 14.68 3.88 15.13; H115 12.33 3.12 14.91"}}, {"sort": "scission of its N–H bond", "equation": "FC₆H₄NH₂ → C₆H₅FN* + H*, by N–H scission, opening one of the face's Si–O bonds", "reacting_bonds": {"where_the_path's_search_began": "with the molecule's H brought to an O atom bonded to two Si, and its N to a Si atom bonded to four O, across the bond between those", "bonds_to_form": ["H111–O80", "N102–Si79"], "bonds_to_break": ["N102–H111", "O80–Si79"]}, "outcome": "One saddle was found on the path. The product has a lower form, which a learned potential found and DFT relaxed, and the way to it wasn't calculated. The reaction energy is that form's.", "values": [{"quantity": "barrier, from the bound molecule to the highest saddle", "eV": {"r²SCAN+rVV10": 1.82, "HSE06-D3(BJ)": 1.93, "optB88-vdW": 1.83, "rev-vdW-DF2": 1.81, "ωB97M-V": 1.76}, "agreement": "The slab's 5 methods with dispersion span 0.17 eV, or 9% of r²SCAN+rVV10's value."}, {"quantity": "energy of the highest saddle, from the reactants apart", "eV": {"r²SCAN+rVV10": 0.68, "HSE06-D3(BJ)": 0.72, "optB88-vdW": 0.49, "rev-vdW-DF2": 0.74, "ωB97M-V": 0.61}, "agreement": "The slab's 5 methods with dispersion agree on the sign, and span 0.25 eV, or 37% of r²SCAN+rVV10's value."}, {"quantity": "reaction energy with all the products on the surface, from the reactants apart", "eV": {"r²SCAN+rVV10": -0.48, "HSE06-D3(BJ)": -0.47, "optB88-vdW": -0.56, "rev-vdW-DF2": -0.31, "ωB97M-V": -0.53}, "agreement": "The slab's 5 methods with dispersion agree on the sign, and span 0.25 eV, or 52% of r²SCAN+rVV10's value."}], "states": [{"state": "the saddle", "is": "a saddle", "energy_eV": 0.68, "lengths_Å": {"H111–O80": 1.65, "N102–Si79": 1.86, "N102–H111": 1.05, "O80–Si79": 2.43}, "angles_deg": {"N102–H111–O80": 127, "Si79–O80–H111": 63, "H111–N102–Si79": 96, "O80–Si79–N102": 68}, "imaginary_wavenumber_per_cm": 228, "bonded_neighbours_Å": {"Si79": "O70 1.61, O68 1.62, O100 1.66, N102 1.86", "O80": "Si75 1.57", "N102": "H110 1.02, H111 1.05, C103 1.47, Si79 1.86", "H111": "N102 1.05"}, "bader_charges_e": {"Si79": 3.29, "O80": -1.59, "N102": -1.4, "H111": 0.53, "sum over the atoms from the gas": 0.05}, "gap_eV": {"r²SCAN+rVV10": 4.92, "HSE06-D3(BJ)": 5.83}, "dipole_e_Å": -0.17}, {"state": "the settled product", "bonded_neighbours_Å": {"Si79": "O70 1.62, O100 1.63, O68 1.65, N102 1.71", "O80": "H111 0.96, Si75 1.62", "N102": "H110 1.01, C103 1.40, Si79 1.71", "H111": "O80 0.96"}, "bader_charges_e": {"Si79": 3.31, "O80": -1.43, "N102": -1.61, "H111": 0.61}, "gap_eV": {"r²SCAN+rVV10": 3.77, "HSE06-D3(BJ)": 4.45}, "dipole_e_Å": -0.48}]}], "rates": {"about": "Rates are by transition-state theory, from each named method's energies on r²SCAN+rVV10's structures, with a value for each temperature. The spread is the range of the methods' logarithms. rev-vdW-DF2 and optB88-vdW are close kin, so their agreement shows little. Gases are ideal, with their translation, rigid rotation, symmetry number and spin. Calculated vibrations are r²SCAN+rVV10's harmonic ones, of the whole molecule and of the surface's light atoms that it engages. A small imaginary one counts as real, and any under 50 cm⁻¹ is raised to that. Estimated vibrations come from a rule of ours, which turns a gas's rigid motions into soft vibrations and is fitted to calculated ones, so their prefactors are only typical ones. On 919 calculated states, most of them outside that fit, it misses the free energy's thermal part by 12% on average (about 13-fold in a rate at 280 °C), and by far more with bulky ligands, so it's shifted to match a like calculated state where there is one. Every site is taken to cover 0.2 nm², to match the calculated one, to ignore its neighbours and to trap each molecule that strikes it while it's empty. Desorption follows from that by detailed balance. “At once” marks a constant over kT/h, about 10¹³ s⁻¹, where this theory fails and no spread is given. A reaction's rate is how fast an unreacted site is converted for good, if that were its only reaction. A product can fall back until its by-product leaves, or until a further step uses it up, which is assumed to take a second. Only the time that a site spends unreacted is counted, so a rate can exceed that step's. The rate includes the wait for a molecule, so it can't exceed the collisions, and methods that all reach that limit may still differ on the barrier. Tunnelling, other conformers and a weakly bound molecule's free gliding are left out, so the spread isn't the whole error. These are single steps on an ideal face, and not rates of growth.", "celsius": [150, 250, 350, 450], "gas_pressure_Pa": 10, "log10_collisions_with_a_site_per_second": [4.4, 4.3, 4.3, 4.3], "the_whole_molecule": {"vibrations": "calculated", "entropy_of_adsorption_J_per_mol_K_at_250_C_and_1_bar": -196, "desorption": {"log10_prefactor_per_second_at_250_C": 18.4, "arrhenius_activation_energy_eV_at_250_C": {"r²SCAN+rVV10": 1.05, "rev-vdW-DF2": 0.98, "optB88-vdW": 1.25, "HSE06-D3(BJ)": 1.12, "ωB97M-V": 1.06}, "log10_rate_constant_per_second": {"r²SCAN+rVV10": [5.8, 8.2, 9.8, 11.0], "rev-vdW-DF2": [6.7, 8.9, 10.4, 11.5], "optB88-vdW": [3.5, 6.3, 8.2, 9.6], "HSE06-D3(BJ)": [4.9, 7.5, 9.2, 10.5], "ωB97M-V": [5.7, 8.1, 9.8, 10.9], "spread": [3.2, 2.6, 2.2, 1.9]}}, "log10_share_of_sites_taken_if_it_did_not_react": {"r²SCAN+rVV10": [-1.4, -3.9, -5.5, -6.7], "rev-vdW-DF2": [-2.3, -4.6, -6.1, -7.2], "optB88-vdW": [0.0, -2.0, -3.9, -5.3], "HSE06-D3(BJ)": [-0.7, -3.2, -4.9, -6.2], "ωB97M-V": [-1.3, -3.8, -5.5, -6.6], "spread": [2.3, 2.6, 2.2, 1.9]}}, "reactions": [{"equation": "OH* + FC₆H₄NH₂ → C₆H₅FN* + H₂O", "vibrations": "calculated", "over_its_transition_state_from_the_bound_molecule": {"log10_prefactor_per_second_at_250_C": 12.7, "arrhenius_activation_energy_eV_at_250_C": {"r²SCAN+rVV10": 1.57, "rev-vdW-DF2": 1.49, "optB88-vdW": 1.6, "HSE06-D3(BJ)": 1.58, "ωB97M-V": 1.61}, "log10_rate_constant_per_second": {"r²SCAN+rVV10": [-6.0, -2.5, 0.0, 1.7], "rev-vdW-DF2": [-5.1, -1.7, 0.6, 2.3], "optB88-vdW": [-6.4, -2.8, -0.3, 1.5], "HSE06-D3(BJ)": [-6.1, -2.6, -0.1, 1.7], "ωB97M-V": [-6.5, -2.9, -0.4, 1.4], "spread": [1.4, 1.2, 1.0, 0.9]}}, "log10_reverse_rate_constant_per_second": {"r²SCAN+rVV10": [2.1, 3.9, 5.2, 6.1], "rev-vdW-DF2": [2.6, 4.3, 5.5, 6.4], "optB88-vdW": [1.9, 3.8, 5.1, 6.0], "HSE06-D3(BJ)": [1.2, 3.2, 4.6, 5.6], "ωB97M-V": [0.4, 2.6, 4.0, 5.1], "spread": [2.2, 1.7, 1.5, 1.3]}, "desorption_of_its_by_product": {"log10_prefactor_per_second_at_250_C": 15.9, "arrhenius_activation_energy_eV_at_250_C": {"r²SCAN+rVV10": 0.41, "rev-vdW-DF2": 0.37, "optB88-vdW": 0.41, "HSE06-D3(BJ)": 0.4, "ωB97M-V": 0.39}, "log10_rate_constant_per_second": {"r²SCAN+rVV10": [11.0, 12.0, 12.6, 13.0], "rev-vdW-DF2": [11.4, 12.3, 12.9, "at once"], "optB88-vdW": [11.0, 12.0, 12.6, 13.0], "HSE06-D3(BJ)": [11.2, 12.1, 12.7, 13.1], "ωB97M-V": [11.3, 12.2, 12.8, 13.2], "spread": [0.4, 0.3, 0.3, null]}}, "log10_chance_that_a_colliding_molecule_reacts_before_it_leaves": {"r²SCAN+rVV10": [-11.8, -10.7, -9.9, -9.3], "rev-vdW-DF2": [-11.8, -10.6, -9.8, -9.2], "optB88-vdW": [-9.9, -9.1, -8.6, -8.1], "HSE06-D3(BJ)": [-11.1, -10.1, -9.4, -8.8], "ωB97M-V": [-12.2, -11.0, -10.1, -9.5], "spread": [2.3, 1.9, 1.5, 1.4]}, "log10_rate_per_site_per_second_if_it_were_the_only_reaction": {"r²SCAN+rVV10": [-7.5, -6.3, -5.6, -5.0], "rev-vdW-DF2": [-7.4, -6.3, -5.5, -4.9], "optB88-vdW": [-6.5, -4.8, -4.2, -3.8], "HSE06-D3(BJ)": [-6.8, -5.7, -5.1, -4.5], "ωB97M-V": [-7.9, -6.7, -5.8, -5.2], "spread": [1.4, 1.9, 1.6, 1.4]}}, {"equation": "FC₆H₄NH₂ → C₆H₅FN* + H*, by N–H scission, opening one of the face's Si–O bonds", "note": "By r²SCAN+rVV10 at 250 °C its product mostly falls back, so its rate rests on the assumed further step, and would be higher if that is quicker.", "vibrations": "calculated and estimated", "over_its_transition_state_from_the_bound_molecule": {"log10_prefactor_per_second_at_250_C": 12.7, "log10_rate_constant_per_second": {"r²SCAN+rVV10": [-8.7, -4.6, -1.8, 0.2], "rev-vdW-DF2": [-8.5, -4.5, -1.7, 0.3], "optB88-vdW": [-8.8, -4.7, -1.9, 0.1], "HSE06-D3(BJ)": [-9.9, -5.6, -2.7, -0.6], "ωB97M-V": [-7.9, -4.0, -1.3, 0.6], "spread": [2.0, 1.6, 1.4, 1.2]}}, "log10_rate_per_site_per_second_if_it_were_the_only_reaction": {"r²SCAN+rVV10": [-10.2, -10.0, -10.7, -11.3], "rev-vdW-DF2": [-11.1, -11.6, -12.0, -12.4], "optB88-vdW": [-9.1, -9.2, -10.0, -10.7], "HSE06-D3(BJ)": [-10.6, -10.0, -10.7, -11.3], "ωB97M-V": [-9.3, -9.4, -10.3, -10.8], "spread": [2.0, 2.4, 2.0, 1.7]}}]}, "run_times": ["placing of the adsorbate's starts, by geometry alone: 4 s on 4 vCPUs (AMD EPYC).", "relaxations with a learned potential, and not DFT, 2 runs (115 atoms): 3 to 46 s each on one shared H100.", "anneals by molecular dynamics, and relaxations with a learned potential, and not DFT, 3 runs (112 to 115 atoms): 41 to 57 s each on one shared H100.", "search for poses with the learned potential PET-MAD-S 1.6.0 and D3 (115 atoms): 2,098 s on 16 vCPUs (AMD EPYC).", "r²SCAN+rVV10 relaxation, with the learned potential PET-MAD choosing the steps, 12 runs (101 to 115 atoms): 30 to 499 s each on 16 vCPUs (AMD EPYC, Intel Xeon).", "r²SCAN+rVV10 single point, with a search for lower electronic states, 13 runs (101 to 115 atoms): 45 to 390 s each on 16 vCPUs (AMD EPYC, Intel Xeon).", "r²SCAN+rVV10 relaxation of a molecule in the DFT code, with the learned potential PET-MAD choosing the steps, 2 runs (3 to 14 atoms): 34 to 47 s each on 8 vCPUs (AMD EPYC, Intel Xeon).", "r²SCAN+rVV10 single point of a molecule in the DFT code, with a search for lower electronic states, 2 runs (3 to 14 atoms): 33 to 46 s each on 8 vCPUs (AMD EPYC, Intel Xeon).", "search for the step's paths with the learned potential PET-MAD and D3(BJ), 2 runs (115 atoms): 4,232 to 5,277 s each on 16 vCPUs (AMD EPYC, Intel Xeon).", "first guesses at the step's saddles with the learned potential PET-MAD and D3(BJ), 2 runs (115 atoms): 388 to 510 s each on 16 vCPUs (AMD EPYC, Intel Xeon).", "searches for saddles and their ends with a learned potential, and not DFT, 6 runs (115 atoms): 32 to 361 s each on one shared H100.", "turning groups about their bonds, with no energies, 2 runs: 3 s each on 4 vCPUs (AMD EPYC).", "checks of the proposed structures with the learned potential PET-MAD and D3(BJ), 2 runs (115 atoms): 316 to 2,825 s each on 8 vCPUs (AMD EPYC).", "r²SCAN+rVV10 search for saddles and their ends in the DFT code, with the learned potential PET-MAD choosing the steps, 2 runs (115 atoms): 897 to 1,179 s each on 32 vCPUs (Intel Xeon).", "rev-vdW-DF2 single point of a molecule in the DFT code, with a search for lower electronic states, 2 runs (3 to 14 atoms): 40 to 45 s each on 8 vCPUs (Intel Xeon).", "optB88-vdW single point of a molecule in the DFT code, with a search for lower electronic states, 2 runs (3 to 14 atoms): 21 to 45 s each on 8 vCPUs (Intel Xeon).", "HSE06-D3(BJ) single point of a molecule in the DFT code, with a search for lower electronic states, 2 runs (3 to 14 atoms): 22 to 36 s each on 8 vCPUs (AMD EPYC, Intel Xeon).", "ωB97M-V single point of a molecule in the DFT code, with a search for lower electronic states, 2 runs (3 to 14 atoms): 84 to 107 s each on 8 vCPUs (AMD EPYC, Intel Xeon).", "rev-vdW-DF2 single point, with a search for lower electronic states, 3 runs (101 to 115 atoms): 33 to 388 s each on 16 vCPUs (AMD EPYC, Intel Xeon).", "optB88-vdW single point, with a search for lower electronic states, 3 runs (101 to 115 atoms): 36 to 67 s each on 16 vCPUs (AMD EPYC, Intel Xeon).", "HSE06-D3(BJ) single point, with a search for lower electronic states (101 atoms): 18 s on one H200.", "ωB97M-V single point, with a search for lower electronic states (101 atoms): 29 s on one H200.", "rev-vdW-DF2 single points on 4 structures in the DFT code, with a search for lower electronic states (115 atoms): 616 s on 16 vCPUs (Intel Xeon).", "optB88-vdW single points on 4 structures in the DFT code, with a search for lower electronic states (115 atoms): 439 s on 16 vCPUs (Intel Xeon).", "HSE06-D3(BJ) single points on 4 structures in the DFT code, with a search for lower electronic states (115 atoms): 3,207 s on 16 vCPUs (Intel Xeon).", "ωB97M-V single points on 4 structures in the DFT code, with a search for lower electronic states (115 atoms): 2,545 s on 16 vCPUs (AMD EPYC).", "HSE06-D3(BJ) single point, with a search for lower electronic states, 2 runs (115 atoms): 213 to 235 s each on 16 vCPUs (AMD EPYC).", "ωB97M-V single point, with a search for lower electronic states, 2 runs (115 atoms): 969 to 1,776 s each on 16 vCPUs (Intel Xeon).", "rev-vdW-DF2 single points on 3 structures in the DFT code, with a search for lower electronic states (115 atoms): 339 s on 16 vCPUs (Intel Xeon).", "optB88-vdW single points on 3 structures in the DFT code, with a search for lower electronic states (115 atoms): 901 s on 16 vCPUs (Intel Xeon).", "HSE06-D3(BJ) single points on 3 structures in the DFT code, with a search for lower electronic states (115 atoms): 1,544 s on 16 vCPUs (Intel Xeon).", "ωB97M-V single points on 3 structures in the DFT code, with a search for lower electronic states (115 atoms): 1,760 s on 16 vCPUs (AMD EPYC).", "r²SCAN+rVV10 force constants by finite differences in the DFT code, 11 runs (101 to 115 atoms): 245 to 1,830 s each on 16 vCPUs (AMD EPYC, Intel Xeon).", "r²SCAN+rVV10 force constants by finite differences in the DFT code, 2 runs (3 to 14 atoms): 71 to 1,684 s each on 8 vCPUs (AMD EPYC, Intel Xeon).", "r²SCAN+rVV10 search for saddles and their ends in the DFT code, with the learned potential PET-MAD choosing the steps (115 atoms): 3,602 s on 16 vCPUs (Intel Xeon)."]}